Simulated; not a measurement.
{"formula": "Zn3(BO3)(PO4)", "space_group": "Cm", "property": "Raman spectrum", "method": {"name": "harmonic modes at Γ, from force constants, Born charges and Raman tensors by perturbation theory in r²SCAN, with Placzek's formula for a powder's areas at 532 nm and 300 K, off resonance", "program": "The DFT code, with our own scripts for the modes, their symmetries and their areas", "known_error": "In our tests on 40 insulators, half of 110 measured Raman lines were met within 1.4%, and nine in ten within 7%; the line of largest area was the one that is measured strongest in 8 of 10 crystals (whose spectra we took from memory), and no efficiency was set against a measured one."}, "notes": ["Strongest means of largest area. Widths aren't calculated, and a narrow line may stand taller.", "Only a few kinds of bond are examined in naming a mode's motion, so it may also stretch others.", "The remaining notes are on the crystal's structure and ground state.", "The gap in r²SCAN is typically 20 to 30% too narrow, by our tests."], "caution": "Some of these results are doubtful; see the notes after them.", "structure": {"cell": {"a": 9.727, "b": 12.738, "c": 4.891, "beta": 119.86}, "sites": [["Zn", "4b", 0, 0.1089, 0], ["Zn", "4b", 0.02, 0.363, 0.9976], ["Zn", "4b", 0.1911, 0.2493, 0.6926], ["B", "4b", 0.3603, 0.287, 0.3623], ["P", "2a", 0.1953, 0, 0.6937], ["P", "2a", 0.6498, 0, 0.6013], ["O", "2a", 0.0482, 0, 0.3604], ["O", "2a", 0.1471, 0, 0.95], ["O", "2a", 0.5678, 0, 0.2373], ["O", "2a", 0.8303, 0, 0.7387], ["O", "4b", 0.0996, 0.4003, 0.7034], ["O", "4b", 0.2087, 0.2825, 0.3156], ["O", "4b", 0.2918, 0.1005, 0.7286], ["O", "4b", 0.3864, 0.2798, 0.1091], ["O", "4b", 0.4886, 0.294, 0.6638]], "relaxed_in": "r²SCAN", "starting_structure": "a measured one from the Crystallography Open Database"}, "values": {"lines_allowed_by_symmetry": 69, "strongest_line_cm-1": 986, "strongest_line_percent_of_area": 10, "strongest_line_efficiency_1e-9_per_cm_per_sr": 14, "total_efficiency_1e-9_per_cm_per_sr": 130, "lines": [{"frequency_cm-1": 65, "symmetry": "A′", "area_percent_of_strongest": 23, "kinetic_energy_and_motion": "O 53%, Zn 38%"}, {"frequency_cm-1": 71, "symmetry": "A″", "area_percent_of_strongest": 83, "kinetic_energy_and_motion": "Zn 74%, O 24%"}, {"frequency_cm-1": 88, "symmetry": "A″", "area_percent_of_strongest": 25, "kinetic_energy_and_motion": "Zn 78%, O 20%"}, {"frequency_cm-1": 117, "symmetry": "A′", "area_percent_of_strongest": 7, "kinetic_energy_and_motion": "Zn 48%, O 45%"}, {"frequency_cm-1": 120, "symmetry": "A″", "area_percent_of_strongest": 4, "kinetic_energy_and_motion": "Zn 89%"}, {"frequency_cm-1": 121, "symmetry": "A′", "area_percent_of_strongest": 29, "kinetic_energy_and_motion": "Zn 90%"}, {"frequency_cm-1": 123, "symmetry": "A″", "area_percent_of_strongest": 6, "kinetic_energy_and_motion": "Zn 80%, O 17%"}, {"frequency_cm-1": 131, "symmetry": "A′", "area_percent_of_strongest": 46, "kinetic_energy_and_motion": "O 52%, Zn 35%"}, {"frequency_cm-1": 143, "symmetry": "A″", "area_percent_of_strongest": 12, "kinetic_energy_and_motion": "Zn 82%, O 16%"}, {"frequency_cm-1": 146, "symmetry": "A′", "area_percent_of_strongest": 25, "kinetic_energy_and_motion": "O 44%, Zn 41%"}, {"frequency_cm-1": 156, "symmetry": "A′", "area_percent_of_strongest": 42, "kinetic_energy_and_motion": "Zn 70%, O 25%"}, {"frequency_cm-1": 156, "symmetry": "A″", "area_percent_of_strongest": 30, "kinetic_energy_and_motion": "Zn 58%, O 40%"}, {"frequency_cm-1": 162, "symmetry": "A″", "area_percent_of_strongest": 6, "kinetic_energy_and_motion": "O 55%, Zn 42%"}, {"frequency_cm-1": 172, "symmetry": "A″", "area_percent_of_strongest": 7, "kinetic_energy_and_motion": "Zn 83%"}, {"frequency_cm-1": 174, "symmetry": "A′", "area_percent_of_strongest": 39, "kinetic_energy_and_motion": "O 55%, Zn 39%"}, {"frequency_cm-1": 178, "symmetry": "A″", "area_percent_of_strongest": 13, "kinetic_energy_and_motion": "O 50%, Zn 47%"}, {"frequency_cm-1": 181, "symmetry": "A′", "area_percent_of_strongest": 6, "kinetic_energy_and_motion": "O 47%, Zn 43%"}, {"frequency_cm-1": 200, "symmetry": "A′", "area_percent_of_strongest": 33, "kinetic_energy_and_motion": "Zn 71%, O 24%"}, {"frequency_cm-1": 211, "symmetry": "A″", "area_percent_of_strongest": 3, "kinetic_energy_and_motion": "O 64%, Zn 22%"}, {"frequency_cm-1": 220, "symmetry": "A′", "area_percent_of_strongest": 5, "kinetic_energy_and_motion": "O 64%, Zn 29%"}, {"frequency_cm-1": 238, "symmetry": "A″", "area_percent_of_strongest": 13, "kinetic_energy_and_motion": "O 50%, Zn 45%"}, {"frequency_cm-1": 241, "symmetry": "A′", "area_percent_of_strongest": 19, "kinetic_energy_and_motion": "O 51%, Zn 41%"}, {"frequency_cm-1": 241, "symmetry": "A″", "area_percent_of_strongest": 19, "kinetic_energy_and_motion": "O 70%, Zn 20%"}, {"frequency_cm-1": 250, "symmetry": "A′", "area_percent_of_strongest": 21, "kinetic_energy_and_motion": "O 48%, Zn 47%"}, {"frequency_cm-1": 261, "symmetry": "A′", "area_percent_of_strongest": 4, "kinetic_energy_and_motion": "O 60%, Zn 27%"}, {"frequency_cm-1": 263, "symmetry": "A′", "area_percent_of_strongest": 2, "kinetic_energy_and_motion": "Zn 50%, O 46%"}, {"frequency_cm-1": 265, "symmetry": "A″", "area_percent_of_strongest": 5, "kinetic_energy_and_motion": "O 75%, Zn 23%"}, {"frequency_cm-1": 272, "symmetry": "A″", "area_percent_of_strongest": 2, "kinetic_energy_and_motion": "O 54%, Zn 33%; stretches Zn–O"}, {"frequency_cm-1": 289, "symmetry": "A′", "area_percent_of_strongest": 33, "kinetic_energy_and_motion": "Zn 50%, O 43%"}, {"frequency_cm-1": 298, "symmetry": "A′", "area_percent_of_strongest": 6, "kinetic_energy_and_motion": "O 60%, Zn 19%, P 17%"}, {"frequency_cm-1": 314, "symmetry": "A″", "area_percent_of_strongest": 3, "kinetic_energy_and_motion": "O 74%; stretches Zn–O"}, {"frequency_cm-1": 318, "symmetry": "A″", "area_percent_of_strongest": 2, "kinetic_energy_and_motion": "O 87%; stretches Zn–O"}, {"frequency_cm-1": 365, "symmetry": "A′", "area_percent_of_strongest": 1, "kinetic_energy_and_motion": "O 74%, Zn 18%; stretches Zn–O"}, {"frequency_cm-1": 365, "symmetry": "A″", "area_percent_of_strongest": 4, "kinetic_energy_and_motion": "O 85%; stretches Zn–O"}, {"frequency_cm-1": 376, "symmetry": "A″", "area_percent_of_strongest": 3, "kinetic_energy_and_motion": "O 77%; stretches Zn–O"}, {"frequency_cm-1": 380, "symmetry": "A′", "area_percent_of_strongest": 2, "kinetic_energy_and_motion": "O 76%; stretches Zn–O"}, {"frequency_cm-1": 385, "symmetry": "A″", "area_percent_of_strongest": 4, "kinetic_energy_and_motion": "O 83%; stretches Zn–O"}, {"frequency_cm-1": 414, "symmetry": "A′", "area_percent_of_strongest": 5, "kinetic_energy_and_motion": "O 90%; turns BO₃ groups"}, {"frequency_cm-1": 439, "symmetry": "A″", "area_percent_of_strongest": 5, "kinetic_energy_and_motion": "O 92%; bends PO₄ groups"}, {"frequency_cm-1": 448, "symmetry": "A″", "area_percent_of_strongest": 3, "kinetic_energy_and_motion": "O 82%; stretches Zn–O"}, {"frequency_cm-1": 451, "symmetry": "A′", "area_percent_of_strongest": 4, "kinetic_energy_and_motion": "O 92%; bends PO₄ groups"}, {"frequency_cm-1": 476, "symmetry": "A′", "area_percent_of_strongest": 8, "kinetic_energy_and_motion": "O 90%; bends PO₄ groups"}, {"frequency_cm-1": 488, "symmetry": "A″", "area_percent_of_strongest": 8, "kinetic_energy_and_motion": "O 95%; bends PO₄ groups"}, {"frequency_cm-1": 538, "symmetry": "A′", "area_percent_of_strongest": 4, "kinetic_energy_and_motion": "O 66%, P 32%; bends PO₄ groups"}, {"frequency_cm-1": 550, "symmetry": "A′", "area_percent_of_strongest": 1, "kinetic_energy_and_motion": "O 68%, P 30%; bends PO₄ groups"}, {"frequency_cm-1": 573, "symmetry": "A′", "area_percent_of_strongest": 1, "kinetic_energy_and_motion": "O 76%, P 23%; bends PO₄ groups"}, {"frequency_cm-1": 594, "symmetry": "A′", "area_percent_of_strongest": 18, "kinetic_energy_and_motion": "O 80%, P 20%; bends PO₄ groups"}, {"frequency_cm-1": 608, "symmetry": "A″", "area_percent_of_strongest": 2, "kinetic_energy_and_motion": "O 72%, P 23%; bends PO₄ groups"}, {"frequency_cm-1": 629, "symmetry": "A″", "area_percent_of_strongest": "<1", "kinetic_energy_and_motion": "O 93%; bends BO₃ groups"}, {"frequency_cm-1": 638, "symmetry": "A″", "area_percent_of_strongest": 3, "kinetic_energy_and_motion": "O 76%, P 20%; bends PO₄ groups"}, {"frequency_cm-1": 644, "symmetry": "A′", "area_percent_of_strongest": 2, "kinetic_energy_and_motion": "O 91%; bends BO₃ groups"}, {"frequency_cm-1": 668, "symmetry": "A′", "area_percent_of_strongest": 2, "kinetic_energy_and_motion": "O 92%; bends BO₃ groups"}, {"frequency_cm-1": 672, "symmetry": "A″", "area_percent_of_strongest": "<1", "kinetic_energy_and_motion": "O 93%; bends BO₃ groups"}, {"frequency_cm-1": 722, "symmetry": "A″", "area_percent_of_strongest": "<1", "kinetic_energy_and_motion": "B 70%, O 30%; bends BO₃ groups"}, {"frequency_cm-1": 723, "symmetry": "A′", "area_percent_of_strongest": "<1", "kinetic_energy_and_motion": "B 71%, O 28%; bends BO₃ groups"}, {"frequency_cm-1": 935, "symmetry": "A″", "area_percent_of_strongest": "<1", "kinetic_energy_and_motion": "O 99%; stretches B–O symmetrically"}, {"frequency_cm-1": 935, "symmetry": "A′", "area_percent_of_strongest": 9, "kinetic_energy_and_motion": "O 100%; stretches B–O symmetrically"}, {"frequency_cm-1": 961, "symmetry": "A′", "area_percent_of_strongest": 81, "kinetic_energy_and_motion": "O 99%; stretches P–O symmetrically"}, {"frequency_cm-1": 986, "symmetry": "A′", "area_percent_of_strongest": 100, "kinetic_energy_and_motion": "O 80%, P 20%; stretches P–O"}, {"frequency_cm-1": 990, "symmetry": "A′", "area_percent_of_strongest": 48, "kinetic_energy_and_motion": "O 69%, P 30%; stretches P–O antisymmetrically"}, {"frequency_cm-1": 1001, "symmetry": "A′", "area_percent_of_strongest": 26, "kinetic_energy_and_motion": "O 62%, P 38%; stretches P–O antisymmetrically"}, {"frequency_cm-1": 1021, "symmetry": "A″", "area_percent_of_strongest": 15, "kinetic_energy_and_motion": "O 58%, P 40%; stretches P–O antisymmetrically"}, {"frequency_cm-1": 1028, "symmetry": "A′", "area_percent_of_strongest": 18, "kinetic_energy_and_motion": "O 65%, P 34%; stretches P–O antisymmetrically"}, {"frequency_cm-1": 1081, "symmetry": "A″", "area_percent_of_strongest": 3, "kinetic_energy_and_motion": "O 59%, P 39%; stretches P–O antisymmetrically"}, {"frequency_cm-1": 1088, "symmetry": "A′", "area_percent_of_strongest": 11, "kinetic_energy_and_motion": "O 61%, P 38%; stretches P–O antisymmetrically"}, {"frequency_cm-1": 1216, "symmetry": "A′", "area_percent_of_strongest": 1, "kinetic_energy_and_motion": "B 76%, O 24%; stretches B–O antisymmetrically"}, {"frequency_cm-1": 1234, "symmetry": "A″", "area_percent_of_strongest": 1, "kinetic_energy_and_motion": "B 74%, O 25%; stretches B–O antisymmetrically"}, {"frequency_cm-1": 1246, "symmetry": "A′", "area_percent_of_strongest": "<1", "kinetic_energy_and_motion": "B 74%, O 25%; stretches B–O antisymmetrically"}, {"frequency_cm-1": 1306, "symmetry": "A″", "area_percent_of_strongest": 3, "kinetic_energy_and_motion": "B 71%, O 28%; stretches B–O antisymmetrically"}], "optical_modes_by_where_symmetry_allows_them": {"Raman and infrared": "37A′ + 32A″"}, "mean_electronic_permittivity": 3.08}, "ground_state": {"method": "r²SCAN", "program": "dft", "energy_above_hull_meV_per_atom": 5, "magnetic_order": "none"}, "notes_on_the_results": {"notes": ["The line at 71 cm⁻¹ is 83% as strong as the strongest, so a small error could make them change places.", "In the vibration at 986 cm⁻¹, with the largest move of an atom taken as 0.1 Å, the first-order changes of length include −0.04 to +0.13 Å for P–O (1.53 to 1.55 Å long) and −0.05 to +0.01 Å for Zn–O (1.98 to 2.13 Å long, and changing most at 2.02).", "For the three strongest lines, the sites with at least 15% of the kinetic energy are: O3 (42%) and O1 (18%) in the A′ line at 986 cm⁻¹; Zn2 (49%) and Zn3 (17%) in the A″ line at 71 cm⁻¹; O7 (51%), O2 (24%) and O1 (20%) in the A′ line at 961 cm⁻¹. An element's sites are numbered in the structure's order.", "Polar modes are given at their transverse frequencies, with only the Raman area that is scattered within about 15 cm⁻¹ of those. Their longitudinal and oblique waves scatter at other frequencies, up to 1329 cm⁻¹, and are left out of the lines, the total and the shares.", "A separate calculation of its harmonic spectrum, by frozen waves, found no imaginary mode at its own wavevectors."]}, "run_times": {"this_property": ["r²SCAN DFPT Γ-point phonons, permittivity and Born charges with their ground state (24 atoms, 45 k-points, further k-points of its own for the field's response): 99 s on 16 vCPUs (AMD EPYC).", "r²SCAN DFPT Raman tensors and χ⁽²⁾ with their ground state (24 atoms, 16 k-points, 45-point k-mesh for the density and further k-points of its own for the field's response): 2.2 min on 16 vCPUs (AMD EPYC).", "Together these used 62 vCPU-minutes."]}}